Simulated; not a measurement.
{"formula": "CaPtP", "space_group": "Pmc2_1", "property": "surface energy and work function", "of": {"face": "(1 0 2)", "terminations": ["P, with CaP at 0.38 Å beneath it as cut", "Pt, with CaPt at 0.62 Å beneath it as cut"]}, "method": {"name": "r²SCAN on a slab", "program": "dft", "known_error": "In our r²SCAN tests, work functions were 0.2 eV too low on average and up to 0.7 (37 faces of 16 crystals), and five elements' mean surface energies within 21% of measurement; compounds' are untested."}, "notes": ["The surface stress is rough: in our test on one face of a metal, it went from 0.8 to 1.9 N/m with the mesh and the thickness.", "The cut breaks 11.0 Ca–P (2.98 to 3.15 Å), 4.4 Pt–P (2.28 to 2.43 Å) and 2.2 Pt–Pt (2.88 Å) bonds per nm², for the two new faces together.", "The slab's two sides differ, so its energy and stress are their means, and any pair of numbers is in the order of the terminations.", "The slab is bare and stoichiometric. A learned potential (PET-OMat) chose its cut and starting positions, from which r²SCAN relaxed it, with its middle held. A reconstruction may have been missed, and no other thickness was tried.", "The values leave out spin–orbit coupling."], "caution": "The crystal's structure or ground state is in some doubt; see the notes after the results.", "values": {"mean_surface_energy_J_per_m2": 1.1, "work_function_eV": [3.83, 3.74], "mean_tensile_surface_stress_averaged_over_directions_N_per_m": 1.0, "outer_atoms_move_out_from_slab_middle_A": [{"P": -0.13}, {"Pt": -0.4}]}, "structure": {"cell": {"a": 4.354, "b": 8.324, "c": 6.532}, "sites": [["Ca", "2a", 0, 0.087, 0], ["Ca", "2a", 0, 0.373, 0.4349], ["Pt", "2b", 0.5, 0.1576, 0.6855], ["Pt", "2b", 0.5, 0.332, 0.0663], ["P", "2b", 0.5, 0.1165, 0.3168], ["P", "2b", 0.5, 0.4283, 0.7393]], "relaxed_in": "r²SCAN", "starting_structure": "a calculated one from the Materials Project", "slab": {"atoms": 48, "thickness_A": 10.5, "surface_cell": {"a": 8.32, "b": 10.89, "gamma": 90.0}}}, "ground_state": {"method": "r²SCAN", "program": "dft", "energy_above_hull_meV_per_atom": 0, "magnetic_order": "none"}, "notes_on_the_results": {"notes": ["The remaining notes are on the crystal's structure and ground state.", "The ground state's bands, in r²SCAN, touch or overlap only slightly, and that functional can close a real gap."]}, "run_times": {"this_property": ["The learned potential PET-OMat, first guess at the structure, which DFT may not use (12 atoms): 10 s on 4 vCPUs (AMD EPYC).", "The learned potential PET-OMat, screening and relaxations of candidate slabs, 3 runs (at most 112 atoms): from 50 s (1 face) to 7.1 min (13 faces) on 16 vCPUs, summing to 9.1 min.", "r²SCAN relaxation in a fixed cell, 4 runs (cell with vacuum): from 34 s (24 atoms, 54 k-points, 4 steps) to 1.8 min (48 atoms, 20 k-points, 7 steps) on 16 vCPUs (AMD EPYC), summing to 4.5 min.", "r²SCAN single point, 8 runs: from 22 s (12 atoms, 910 k-points) to 87 s (48 atoms, 49 k-points, cell with vacuum) on 16 vCPUs (AMD EPYC), summing to 6.8 min.", "Together these used 5.4 vCPU-hours.", "These runs were for 4 cuts of its faces together."]}}